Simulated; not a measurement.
{"formula": "FeN", "space_group": "Pmmn", "property": "effective masses", "method": {"name": "r²SCAN without spin–orbit coupling or phonons, as the bare bands' conductivity masses, averaged over each edge's carriers at 300 K", "program": "The DFT code and BoltzTraP2 26.3.1", "known_error": "We have no test on magnets, whose masses depend strongly on the functional."}, "notes": ["A carrier's mass is the harmonic mean over directions.", "The distance to the next band is the least at one k-point, among the states within 0.1 eV of the edge.", "The masses are averaged over magnetic domains.", "The moments are held in their order, which a real crystal may have lost at 300 K. Another order, even of nearly the same energy, can halve or double a heavy mass.", "The remaining notes are on the crystal's structure and ground state.", "r²SCAN can choose the wrong magnetic order, or give one to a crystal that really has none."], "caution": "Some of these results are doubtful; see the notes after them.", "structure": {"origin_choice": 2, "cell": {"a": 3.207, "b": 9.729, "c": 4.514}, "sites": [["Fe", "2a", 0.25, 0.25, 0.086], ["Fe", "4e", 0.25, 0.5999, 0.4229], ["N", "2b", 0.25, 0.75, 0.1518], ["N", "4e", 0.25, 0.0939, 0.3389]], "relaxed_in": "r²SCAN", "starting_structure": "a calculated one from the Alexandria database"}, "values": {"electron_mass_mₑ": 2.8, "electron_masses_by_direction_mₑ": {"along c": 2.1, "along b": 3.0, "along a": 3.8}, "electron_density_of_states_mass_mₑ": 3.5, "effective_density_of_conduction_states_at_300_K_per_cm3": 1.7e+20, "distance_to_the_next_conduction_band_of_its_spin_eV": 0.0, "hole_mass_mₑ": 1.4, "hole_masses_by_direction_mₑ": {"along b": 0.85, "along a": 1.6, "along c": 3.2}, "hole_density_of_states_mass_mₑ": 2.5, "effective_density_of_valence_states_at_300_K_per_cm3": 9.9e+19, "distance_to_the_next_valence_band_of_its_spin_eV": 0.17}, "ground_state": {"method": "r²SCAN", "program": "dft", "energy_above_hull_meV_per_atom": 96, "magnetic_order": "antiferromagnetic"}, "notes_on_the_results": {"notes": ["The gap of these bands, 0.41 eV, is well under HSE06's, 1.78, but HSE06 can overstate the gaps of such compounds, so either may be the nearer.", "The real crystal may be a metal, without these band edges.", "The magnetic cell is twice as large as the crystal's primitive cell. That folds the bands, so the next band can be the same one, brought from another wavevector.", "The remaining notes are on the crystal's structure and ground state.", "The crystal lies 96 meV per atom above another structure of this formula, a measured one (COD 1535284) in space group F-43m.", "In its magnetic order, a distortion strains the crystal by up to 0.5% and shifts atoms by up to 0.04 Å, which is averaged out in the structure that is given.", "Without a U, the gap in r²SCAN of a compound with moments on an open d shell can be several times too narrow."]}, "run_times": {"this_property": ["r²SCAN single point with band energies, 6 runs (24 atoms, 135 k-points, spin-polarised): from 14 s (bands at 2 k-points) to 3.1 min (bands at 320 k-points) on 16 vCPUs, summing to 6.8 min.", "BoltzTraP2, band interpolation and Boltzmann transport (24 atoms, 18 bands, 550 irreducible k-points): 8 s on 4 vCPUs (AMD EPYC).", "Together these used 1.8 vCPU-hours."]}}